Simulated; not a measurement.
{"series": "on several surfaces: Si₂H₆ binds at X–H and loses H as H₂", "what_changes": "the surface", "about": "These values are gathered from the members' own records, and the series may have further members that aren't given here. A pair of members is compared in the methods that have both. The methods disagree on it if two put it in opposite orders, each by more than any stated margin, and it's otherwise too close to tell if one is within that margin. Signs are counted likewise. A percentage is null where the mean size is within the margin. Agreement between methods doesn't show that they're right.", "quantities": [{"quantity": "the barrier from the lowest earlier minimum on the surface to the saddle, in eV", "methods_and_checks": ["Plane-wave PAW DFT on slabs in VASP 6.6.1, with no zero-point terms. A learned potential proposed the structures, r²SCAN+rVV10 converged them, and any other method is a single point on those. This sort of step missed our check against measurements. Against 4 measured apparent activation energies, of silanes with silica's OH and of water with Al–CH₃, with zero-point terms added, r²SCAN+rVV10 was off by 0.27 eV on average (31% of their mean size), and too low in 2. On the same structures the error was 0.26 eV (30%) in HSE06-D3(BJ), 0.28 eV (33%) in rev-vdW-DF2, 0.48 eV (56%) in RPBE. Of 5 differences over 0.3 eV between those cases, r²SCAN+rVV10 had the right sign in 3, and was off by 0.45 eV (55%) on average. One reference was measured in supercritical CO₂, and one is our slope through two measured rates. No barrier of a metal precursor, or on a nitride, was checked. As a rough test of energies, one molecule's ligand exchanges in r²SCAN+rVV10 released this share of a whole cycle's measured heat, which includes the film's condensation: 72% for Al₂O₃. These checks, and any counts of repeated searches, are from calculations in our DFT code, another code. On our DFT code's structures for 81 cases, VASP's barriers and energies differed from that code's by a mean 0.016 eV in r²SCAN+rVV10 (1.4% of their mean size), by 0.009 eV or less in HSE06-D3(BJ) and RPBE (under 1%), and by 0.031 eV in rev-vdW-DF2 (3%). In the 38 quickest of 64 cases that were repeated whole, r²SCAN+rVV10's values differed by a median 0.013 eV (1%). But three of those searches ended with another path or site, and had values up to fourfold, or 1.5 eV, apart. RPBE has no dispersion term, so can put a state that dispersion binds, as it does a large adsorbed molecule, far too high. The methods' agreement is therefore also counted without it. A value “on a cluster” is a hybrid's on the slab, corrected to the named method on a cluster that is cut from it, and so isn't independent of that hybrid's."], "members": [{"member": "amorphous SiO₂ with 4.1 OH per nm²", "note": "It lies at whichever site of one amorphous patch its own search chose, so a difference from another member can be that of their sites.", "r²SCAN+rVV10": 1.57, "CCSD(T) on a cluster": 1.9, "HSE06-D3(BJ)": 1.68, "rev-vdW-DF2": 1.54, "RPBE": 1.83, "ωB97M-V on a cluster": 1.84}, {"member": "α-cristobalite SiO₂(101) with 4.9 single silanols per nm²", "r²SCAN+rVV10": 1.66, "CCSD(T) on a cluster": 1.85, "HSE06-D3(BJ)": 1.69, "rev-vdW-DF2": 1.62, "RPBE": 1.63, "ωB97M-V on a cluster": 1.78}, {"member": "β-Si₃N₄(0001) with 6.0 NH₂ and 6.0 NH per nm²", "r²SCAN+rVV10": 1.45, "CCSD(T) on a cluster": 1.63, "HSE06-D3(BJ)": 1.41, "rev-vdW-DF2": 1.37, "RPBE": 1.37, "ωB97M-V on a cluster": 1.57}], "agreement": {"margin": 0.03, "all methods but CCSD(T) on a cluster and RPBE and ωB97M-V on a cluster": {"on_each_member's_sign": {"agree": 3, "disagree": 0}, "on_each_pair's_order": {"agree": 2, "disagree": 0, "too_close_to_tell": 1}}, "all methods": {"on_each_member's_sign": {"agree": 3, "disagree": 0}, "on_each_pair's_order": {"agree": 2, "disagree": 1}}, "HSE06-D3(BJ) against r²SCAN+rVV10": {"on_each_member's_sign": {"agree": 3, "disagree": 0}, "on_each_pair's_order": {"agree": 2, "disagree": 0, "too_close_to_tell": 1}, "mean_difference": 0.0333, "mean_absolute_difference_as_percent_of_the_mean_size": 3.8, "mean_absolute_difference_in_changes_between_members_as_percent_of_their_mean_size": 71.4}, "rev-vdW-DF2 against r²SCAN+rVV10": {"on_each_member's_sign": {"agree": 3, "disagree": 0}, "on_each_pair's_order": {"agree": 3, "disagree": 0}, "mean_difference": -0.05, "mean_absolute_difference_as_percent_of_the_mean_size": 3.2, "mean_absolute_difference_in_changes_between_members_as_percent_of_their_mean_size": 23.8}, "CCSD(T) on a cluster against r²SCAN+rVV10": {"on_each_member's_sign": {"agree": 3, "disagree": 0}, "on_each_pair's_order": {"agree": 2, "disagree": 1}, "mean_difference": 0.233, "mean_absolute_difference_as_percent_of_the_mean_size": 15.0, "mean_absolute_difference_in_changes_between_members_as_percent_of_their_mean_size": 71.4}, "RPBE against r²SCAN+rVV10": {"on_each_member's_sign": {"agree": 3, "disagree": 0}, "on_each_pair's_order": {"agree": 2, "disagree": 1}, "mean_difference": 0.05, "mean_absolute_difference_as_percent_of_the_mean_size": 7.9, "mean_absolute_difference_in_changes_between_members_as_percent_of_their_mean_size": 161.9}, "ωB97M-V on a cluster against r²SCAN+rVV10": {"on_each_member's_sign": {"agree": 3, "disagree": 0}, "on_each_pair's_order": {"agree": 2, "disagree": 1}, "mean_difference": 0.17, "mean_absolute_difference_as_percent_of_the_mean_size": 10.9, "mean_absolute_difference_in_changes_between_members_as_percent_of_their_mean_size": 71.4}}}, {"quantity": "the largest rise on the whole way from the reactants to the products, any desorption included, in eV", "methods_and_checks": ["Plane-wave PAW DFT on slabs in VASP 6.6.1, with no zero-point terms. A learned potential proposed the structures, r²SCAN+rVV10 converged them, and any other method is a single point on those. This sort of step missed our check against measurements. Against 4 measured apparent activation energies, of silanes with silica's OH and of water with Al–CH₃, with zero-point terms added, r²SCAN+rVV10 was off by 0.27 eV on average (31% of their mean size), and too low in 2. On the same structures the error was 0.26 eV (30%) in HSE06-D3(BJ), 0.28 eV (33%) in rev-vdW-DF2, 0.48 eV (56%) in RPBE. Of 5 differences over 0.3 eV between those cases, r²SCAN+rVV10 had the right sign in 3, and was off by 0.45 eV (55%) on average. One reference was measured in supercritical CO₂, and one is our slope through two measured rates. No barrier of a metal precursor, or on a nitride, was checked. As a rough test of energies, one molecule's ligand exchanges in r²SCAN+rVV10 released this share of a whole cycle's measured heat, which includes the film's condensation: 72% for Al₂O₃. These checks, and any counts of repeated searches, are from calculations in our DFT code, another code. On our DFT code's structures for 81 cases, VASP's barriers and energies differed from that code's by a mean 0.016 eV in r²SCAN+rVV10 (1.4% of their mean size), by 0.009 eV or less in HSE06-D3(BJ) and RPBE (under 1%), and by 0.031 eV in rev-vdW-DF2 (3%). In the 38 quickest of 64 cases that were repeated whole, r²SCAN+rVV10's values differed by a median 0.013 eV (1%). But three of those searches ended with another path or site, and had values up to fourfold, or 1.5 eV, apart. RPBE has no dispersion term, so can put a state that dispersion binds, as it does a large adsorbed molecule, far too high. The methods' agreement is therefore also counted without it. A value “on a cluster” is a hybrid's on the slab, corrected to the named method on a cluster that is cut from it, and so isn't independent of that hybrid's."], "members": [{"member": "amorphous SiO₂ with 4.1 OH per nm²", "note": "It lies at whichever site of one amorphous patch its own search chose, so a difference from another member can be that of their sites.", "r²SCAN+rVV10": 1.57, "CCSD(T) on a cluster": 1.9, "HSE06-D3(BJ)": 1.68, "rev-vdW-DF2": 1.54, "RPBE": 2.01, "ωB97M-V on a cluster": 1.84}, {"member": "α-cristobalite SiO₂(101) with 4.9 single silanols per nm²", "r²SCAN+rVV10": 1.66, "CCSD(T) on a cluster": 1.85, "HSE06-D3(BJ)": 1.69, "rev-vdW-DF2": 1.62, "RPBE": 1.89, "ωB97M-V on a cluster": 1.78}, {"member": "β-Si₃N₄(0001) with 6.0 NH₂ and 6.0 NH per nm²", "r²SCAN+rVV10": 1.45, "CCSD(T) on a cluster": 1.63, "HSE06-D3(BJ)": 1.41, "rev-vdW-DF2": 1.37, "RPBE": 1.81, "ωB97M-V on a cluster": 1.57}], "agreement": {"margin": 0.03, "all methods but CCSD(T) on a cluster and RPBE and ωB97M-V on a cluster": {"on_each_member's_sign": {"agree": 3, "disagree": 0}, "on_each_pair's_order": {"agree": 2, "disagree": 0, "too_close_to_tell": 1}}, "all methods": {"on_each_member's_sign": {"agree": 3, "disagree": 0}, "on_each_pair's_order": {"agree": 2, "disagree": 1}}, "HSE06-D3(BJ) against r²SCAN+rVV10": {"on_each_member's_sign": {"agree": 3, "disagree": 0}, "on_each_pair's_order": {"agree": 2, "disagree": 0, "too_close_to_tell": 1}, "mean_difference": 0.0333, "mean_absolute_difference_as_percent_of_the_mean_size": 3.8, "mean_absolute_difference_in_changes_between_members_as_percent_of_their_mean_size": 71.4}, "rev-vdW-DF2 against r²SCAN+rVV10": {"on_each_member's_sign": {"agree": 3, "disagree": 0}, "on_each_pair's_order": {"agree": 3, "disagree": 0}, "mean_difference": -0.05, "mean_absolute_difference_as_percent_of_the_mean_size": 3.2, "mean_absolute_difference_in_changes_between_members_as_percent_of_their_mean_size": 23.8}, "CCSD(T) on a cluster against r²SCAN+rVV10": {"on_each_member's_sign": {"agree": 3, "disagree": 0}, "on_each_pair's_order": {"agree": 2, "disagree": 1}, "mean_difference": 0.233, "mean_absolute_difference_as_percent_of_the_mean_size": 15.0, "mean_absolute_difference_in_changes_between_members_as_percent_of_their_mean_size": 71.4}, "RPBE against r²SCAN+rVV10": {"on_each_member's_sign": {"agree": 3, "disagree": 0}, "on_each_pair's_order": {"agree": 2, "disagree": 1}, "mean_difference": 0.343, "mean_absolute_difference_as_percent_of_the_mean_size": 22.0, "mean_absolute_difference_in_changes_between_members_as_percent_of_their_mean_size": 100.0}, "ωB97M-V on a cluster against r²SCAN+rVV10": {"on_each_member's_sign": {"agree": 3, "disagree": 0}, "on_each_pair's_order": {"agree": 2, "disagree": 1}, "mean_difference": 0.17, "mean_absolute_difference_as_percent_of_the_mean_size": 10.9, "mean_absolute_difference_in_changes_between_members_as_percent_of_their_mean_size": 71.4}}}, {"quantity": "the saddle's energy from the gas, in eV", "methods_and_checks": ["Plane-wave PAW DFT on slabs in VASP 6.6.1, with no zero-point terms. A learned potential proposed the structures, r²SCAN+rVV10 converged them, and any other method is a single point on those. This sort of step missed our check against measurements. Against 4 measured apparent activation energies, of silanes with silica's OH and of water with Al–CH₃, with zero-point terms added, r²SCAN+rVV10 was off by 0.27 eV on average (31% of their mean size), and too low in 2. On the same structures the error was 0.26 eV (30%) in HSE06-D3(BJ), 0.28 eV (33%) in rev-vdW-DF2, 0.48 eV (56%) in RPBE. Of 5 differences over 0.3 eV between those cases, r²SCAN+rVV10 had the right sign in 3, and was off by 0.45 eV (55%) on average. One reference was measured in supercritical CO₂, and one is our slope through two measured rates. No barrier of a metal precursor, or on a nitride, was checked. As a rough test of energies, one molecule's ligand exchanges in r²SCAN+rVV10 released this share of a whole cycle's measured heat, which includes the film's condensation: 72% for Al₂O₃. These checks, and any counts of repeated searches, are from calculations in our DFT code, another code. On our DFT code's structures for 81 cases, VASP's barriers and energies differed from that code's by a mean 0.016 eV in r²SCAN+rVV10 (1.4% of their mean size), by 0.009 eV or less in HSE06-D3(BJ) and RPBE (under 1%), and by 0.031 eV in rev-vdW-DF2 (3%). In the 38 quickest of 64 cases that were repeated whole, r²SCAN+rVV10's values differed by a median 0.013 eV (1%). But three of those searches ended with another path or site, and had values up to fourfold, or 1.5 eV, apart. RPBE has no dispersion term, so can put a state that dispersion binds, as it does a large adsorbed molecule, far too high. The methods' agreement is therefore also counted without it. A value “on a cluster” is a hybrid's on the slab, corrected to the named method on a cluster that is cut from it, and so isn't independent of that hybrid's."], "members": [{"member": "amorphous SiO₂ with 4.1 OH per nm²", "note": "It lies at whichever site of one amorphous patch its own search chose, so a difference from another member can be that of their sites.", "r²SCAN+rVV10": 1.05, "CCSD(T) on a cluster": 1.28, "HSE06-D3(BJ)": 1.01, "rev-vdW-DF2": 0.99, "RPBE": 2.01, "ωB97M-V on a cluster": 1.21}, {"member": "α-cristobalite SiO₂(101) with 4.9 single silanols per nm²", "r²SCAN+rVV10": 1.3, "CCSD(T) on a cluster": 1.44, "HSE06-D3(BJ)": 1.26, "rev-vdW-DF2": 1.29, "RPBE": 1.89, "ωB97M-V on a cluster": 1.36}, {"member": "β-Si₃N₄(0001) with 6.0 NH₂ and 6.0 NH per nm²", "r²SCAN+rVV10": 1.1, "CCSD(T) on a cluster": 1.21, "HSE06-D3(BJ)": 0.97, "rev-vdW-DF2": 1.08, "RPBE": 1.81, "ωB97M-V on a cluster": 1.14}], "agreement": {"margin": 0.03, "all methods but CCSD(T) on a cluster and RPBE and ωB97M-V on a cluster": {"on_each_member's_sign": {"agree": 3, "disagree": 0}, "on_each_pair's_order": {"agree": 2, "disagree": 1}}, "all methods": {"on_each_member's_sign": {"agree": 3, "disagree": 0}, "on_each_pair's_order": {"agree": 1, "disagree": 2}}, "HSE06-D3(BJ) against r²SCAN+rVV10": {"on_each_member's_sign": {"agree": 3, "disagree": 0}, "on_each_pair's_order": {"agree": 2, "disagree": 1}, "mean_difference": -0.07, "mean_absolute_difference_as_percent_of_the_mean_size": 6.1, "mean_absolute_difference_in_changes_between_members_as_percent_of_their_mean_size": 36.0}, "rev-vdW-DF2 against r²SCAN+rVV10": {"on_each_member's_sign": {"agree": 3, "disagree": 0}, "on_each_pair's_order": {"agree": 3, "disagree": 0}, "mean_difference": -0.03, "mean_absolute_difference_as_percent_of_the_mean_size": 2.6, "mean_absolute_difference_in_changes_between_members_as_percent_of_their_mean_size": 20.0}, "CCSD(T) on a cluster against r²SCAN+rVV10": {"on_each_member's_sign": {"agree": 3, "disagree": 0}, "on_each_pair's_order": {"agree": 2, "disagree": 1}, "mean_difference": 0.16, "mean_absolute_difference_as_percent_of_the_mean_size": 13.9, "mean_absolute_difference_in_changes_between_members_as_percent_of_their_mean_size": 48.0}, "RPBE against r²SCAN+rVV10": {"on_each_member's_sign": {"agree": 3, "disagree": 0}, "on_each_pair's_order": {"agree": 1, "disagree": 2}, "mean_difference": 0.753, "mean_absolute_difference_as_percent_of_the_mean_size": 65.5, "mean_absolute_difference_in_changes_between_members_as_percent_of_their_mean_size": 148.0}, "ωB97M-V on a cluster against r²SCAN+rVV10": {"on_each_member's_sign": {"agree": 3, "disagree": 0}, "on_each_pair's_order": {"agree": 2, "disagree": 1}, "mean_difference": 0.0867, "mean_absolute_difference_as_percent_of_the_mean_size": 7.5, "mean_absolute_difference_in_changes_between_members_as_percent_of_their_mean_size": 48.0}}}, {"quantity": "the adsorption energy, in eV", "methods_and_checks": ["Plane-wave PAW DFT on slabs in VASP 6.6.1, with no zero-point terms. A learned potential proposed the structures, r²SCAN+rVV10 converged them, and any other method is a single point on those. This sort of step missed our check against measurements. Against 4 measured apparent activation energies, of silanes with silica's OH and of water with Al–CH₃, with zero-point terms added, r²SCAN+rVV10 was off by 0.27 eV on average (31% of their mean size), and too low in 2. On the same structures the error was 0.26 eV (30%) in HSE06-D3(BJ), 0.28 eV (33%) in rev-vdW-DF2, 0.48 eV (56%) in RPBE. Of 5 differences over 0.3 eV between those cases, r²SCAN+rVV10 had the right sign in 3, and was off by 0.45 eV (55%) on average. One reference was measured in supercritical CO₂, and one is our slope through two measured rates. No barrier of a metal precursor, or on a nitride, was checked. As a rough test of energies, one molecule's ligand exchanges in r²SCAN+rVV10 released this share of a whole cycle's measured heat, which includes the film's condensation: 72% for Al₂O₃. These checks, and any counts of repeated searches, are from calculations in our DFT code, another code. On our DFT code's structures for 81 cases, VASP's barriers and energies differed from that code's by a mean 0.016 eV in r²SCAN+rVV10 (1.4% of their mean size), by 0.009 eV or less in HSE06-D3(BJ) and RPBE (under 1%), and by 0.031 eV in rev-vdW-DF2 (3%). In the 38 quickest of 64 cases that were repeated whole, r²SCAN+rVV10's values differed by a median 0.013 eV (1%). But three of those searches ended with another path or site, and had values up to fourfold, or 1.5 eV, apart. RPBE has no dispersion term, so can put a state that dispersion binds, as it does a large adsorbed molecule, far too high. The methods' agreement is therefore also counted without it. A value “on a cluster” is a hybrid's on the slab, corrected to the named method on a cluster that is cut from it, and so isn't independent of that hybrid's."], "members": [{"member": "amorphous SiO₂ with 4.1 OH per nm²", "note": "It lies at whichever site of one amorphous patch its own search chose, so a difference from another member can be that of their sites.", "r²SCAN+rVV10": -0.52, "CCSD(T) on a cluster": -0.62, "HSE06-D3(BJ)": -0.66, "rev-vdW-DF2": -0.55, "RPBE": 0.18, "ωB97M-V on a cluster": -0.63}, {"member": "α-cristobalite SiO₂(101) with 4.9 single silanols per nm²", "r²SCAN+rVV10": -0.35, "CCSD(T) on a cluster": -0.41, "HSE06-D3(BJ)": -0.43, "rev-vdW-DF2": -0.33, "RPBE": 0.25, "ωB97M-V on a cluster": -0.41}, {"member": "β-Si₃N₄(0001) with 6.0 NH₂ and 6.0 NH per nm²", "r²SCAN+rVV10": -0.35, "CCSD(T) on a cluster": -0.42, "HSE06-D3(BJ)": -0.44, "rev-vdW-DF2": -0.29, "RPBE": 0.44, "ωB97M-V on a cluster": -0.43}], "agreement": {"margin": 0.03, "all methods but CCSD(T) on a cluster and RPBE and ωB97M-V on a cluster": {"on_each_member's_sign": {"agree": 3, "disagree": 0}, "on_each_pair's_order": {"agree": 2, "disagree": 0, "too_close_to_tell": 1}}, "all methods": {"on_each_member's_sign": {"agree": 0, "disagree": 3}, "on_each_pair's_order": {"agree": 2, "disagree": 0, "too_close_to_tell": 1}}, "HSE06-D3(BJ) against r²SCAN+rVV10": {"on_each_member's_sign": {"agree": 3, "disagree": 0}, "on_each_pair's_order": {"agree": 2, "disagree": 0, "too_close_to_tell": 1}, "mean_difference": -0.103, "mean_absolute_difference_as_percent_of_the_mean_size": 25.4, "mean_absolute_difference_in_changes_between_members_as_percent_of_their_mean_size": 35.3}, "rev-vdW-DF2 against r²SCAN+rVV10": {"on_each_member's_sign": {"agree": 3, "disagree": 0}, "on_each_pair's_order": {"agree": 2, "disagree": 0, "too_close_to_tell": 1}, "mean_difference": 0.0167, "mean_absolute_difference_as_percent_of_the_mean_size": 9.0, "mean_absolute_difference_in_changes_between_members_as_percent_of_their_mean_size": 52.9}, "CCSD(T) on a cluster against r²SCAN+rVV10": {"on_each_member's_sign": {"agree": 3, "disagree": 0}, "on_each_pair's_order": {"agree": 2, "disagree": 0, "too_close_to_tell": 1}, "mean_difference": -0.0767, "mean_absolute_difference_as_percent_of_the_mean_size": 18.9, "mean_absolute_difference_in_changes_between_members_as_percent_of_their_mean_size": 23.5}, "RPBE against r²SCAN+rVV10": {"on_each_member's_sign": {"agree": 0, "disagree": 3}, "on_each_pair's_order": {"agree": 2, "disagree": 0, "too_close_to_tell": 1}, "mean_difference": 0.697, "mean_absolute_difference_as_percent_of_the_mean_size": 171.3, "mean_absolute_difference_in_changes_between_members_as_percent_of_their_mean_size": 111.8}, "ωB97M-V on a cluster against r²SCAN+rVV10": {"on_each_member's_sign": {"agree": 3, "disagree": 0}, "on_each_pair's_order": {"agree": 2, "disagree": 0, "too_close_to_tell": 1}, "mean_difference": -0.0833, "mean_absolute_difference_as_percent_of_the_mean_size": 20.5, "mean_absolute_difference_in_changes_between_members_as_percent_of_their_mean_size": 29.4}}}, {"quantity": "the reaction energy, in eV", "methods_and_checks": ["Plane-wave PAW DFT on slabs in VASP 6.6.1, with no zero-point terms. A learned potential proposed the structures, r²SCAN+rVV10 converged them, and any other method is a single point on those. This sort of step missed our check against measurements. Against 4 measured apparent activation energies, of silanes with silica's OH and of water with Al–CH₃, with zero-point terms added, r²SCAN+rVV10 was off by 0.27 eV on average (31% of their mean size), and too low in 2. On the same structures the error was 0.26 eV (30%) in HSE06-D3(BJ), 0.28 eV (33%) in rev-vdW-DF2, 0.48 eV (56%) in RPBE. Of 5 differences over 0.3 eV between those cases, r²SCAN+rVV10 had the right sign in 3, and was off by 0.45 eV (55%) on average. One reference was measured in supercritical CO₂, and one is our slope through two measured rates. No barrier of a metal precursor, or on a nitride, was checked. As a rough test of energies, one molecule's ligand exchanges in r²SCAN+rVV10 released this share of a whole cycle's measured heat, which includes the film's condensation: 72% for Al₂O₃. These checks, and any counts of repeated searches, are from calculations in our DFT code, another code. On our DFT code's structures for 81 cases, VASP's barriers and energies differed from that code's by a mean 0.016 eV in r²SCAN+rVV10 (1.4% of their mean size), by 0.009 eV or less in HSE06-D3(BJ) and RPBE (under 1%), and by 0.031 eV in rev-vdW-DF2 (3%). In the 38 quickest of 64 cases that were repeated whole, r²SCAN+rVV10's values differed by a median 0.013 eV (1%). But three of those searches ended with another path or site, and had values up to fourfold, or 1.5 eV, apart. RPBE has no dispersion term, so can put a state that dispersion binds, as it does a large adsorbed molecule, far too high. The methods' agreement is therefore also counted without it. A value “on a cluster” is a hybrid's on the slab, corrected to the named method on a cluster that is cut from it, and so isn't independent of that hybrid's."], "members": [{"member": "amorphous SiO₂ with 4.1 OH per nm²", "note": "It lies at whichever site of one amorphous patch its own search chose, so a difference from another member can be that of their sites.", "r²SCAN+rVV10": -1.03, "HSE06-D3(BJ)": -1.08, "rev-vdW-DF2": -1.04, "RPBE": -0.48}, {"member": "α-cristobalite SiO₂(101) with 4.9 single silanols per nm²", "r²SCAN+rVV10": -0.93, "CCSD(T) on a cluster": -1.04, "HSE06-D3(BJ)": -0.93, "rev-vdW-DF2": -0.91, "RPBE": -0.41, "ωB97M-V on a cluster": -1.0}, {"member": "β-Si₃N₄(0001) with 6.0 NH₂ and 6.0 NH per nm²", "r²SCAN+rVV10": -0.63, "CCSD(T) on a cluster": -0.77, "HSE06-D3(BJ)": -0.71, "rev-vdW-DF2": -0.65, "RPBE": -0.11, "ωB97M-V on a cluster": -0.74}], "agreement": {"margin": 0.03, "all methods but RPBE and CCSD(T) on a cluster and ωB97M-V on a cluster": {"on_each_member's_sign": {"agree": 3, "disagree": 0}, "on_each_pair's_order": {"agree": 3, "disagree": 0}}, "all methods": {"on_each_member's_sign": {"agree": 3, "disagree": 0}, "on_each_pair's_order": {"agree": 3, "disagree": 0}}, "HSE06-D3(BJ) against r²SCAN+rVV10": {"on_each_member's_sign": {"agree": 3, "disagree": 0}, "on_each_pair's_order": {"agree": 3, "disagree": 0}, "mean_difference": -0.0433, "mean_absolute_difference_as_percent_of_the_mean_size": 5.0, "mean_absolute_difference_in_changes_between_members_as_percent_of_their_mean_size": 20.0}, "rev-vdW-DF2 against r²SCAN+rVV10": {"on_each_member's_sign": {"agree": 3, "disagree": 0}, "on_each_pair's_order": {"agree": 3, "disagree": 0}, "mean_difference": -0.00333, "mean_absolute_difference_as_percent_of_the_mean_size": 1.9, "mean_absolute_difference_in_changes_between_members_as_percent_of_their_mean_size": 10.0}, "RPBE against r²SCAN+rVV10": {"on_each_member's_sign": {"agree": 3, "disagree": 0}, "on_each_pair's_order": {"agree": 3, "disagree": 0}, "mean_difference": 0.53, "mean_absolute_difference_as_percent_of_the_mean_size": 61.4, "mean_absolute_difference_in_changes_between_members_as_percent_of_their_mean_size": 7.5}, "CCSD(T) on a cluster against r²SCAN+rVV10": {"on_each_member's_sign": {"agree": 2, "disagree": 0}, "on_each_pair's_order": {"agree": 1, "disagree": 0}, "mean_difference": -0.125, "mean_absolute_difference_as_percent_of_the_mean_size": 16.0, "mean_absolute_difference_in_changes_between_members_as_percent_of_their_mean_size": 10.0}, "ωB97M-V on a cluster against r²SCAN+rVV10": {"on_each_member's_sign": {"agree": 2, "disagree": 0}, "on_each_pair's_order": {"agree": 1, "disagree": 0}, "mean_difference": -0.09, "mean_absolute_difference_as_percent_of_the_mean_size": 11.5, "mean_absolute_difference_in_changes_between_members_as_percent_of_their_mean_size": 13.3}}}]}